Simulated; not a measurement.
{"formula": "Cs2GeF6", "space_group": "Fm-3m", "property": "Bader charges", "method": {"name": "r²SCAN, with Bader's analysis of the density", "program": "our DFT code", "known_error": "In our tests on over 100 crystals, our DFT code's and VASP's mean charges of an element differed by 0.01 e in the median, and by about 0.3 e at most, in perchlorates, where our DFT code's match a calculation with all the electrons."}, "notes": ["A Bader charge is not an oxidation state: in a salt it's usually smaller, and in an alloy it also counts how the atoms share the space.", "Our own script averages the atoms' charges, and gives any maximum of the density on a bond between two like atoms of a non-metal or metalloid to those atoms.", "The remaining notes are on the crystal's structure and ground state.", "The gap of a halide in r²SCAN is typically 25 to 35% too narrow, by our tests."], "structure": {"cell": {"a": 8.977}, "sites": [["Cs", "8c", 0.25, 0.25, 0.25], ["Ge", "4a", 0, 0, 0], ["F", "24e", 0.2013, 0, 0]], "relaxed_in": "r²SCAN", "starting_structure": "a measured one from the Crystallography Open Database"}, "values": {"mean_charges_e": {"Cs": 0.94, "Ge": 2.78, "F": -0.78}, "mean_basin_volumes_Å3": {"Cs": 35.2, "Ge": 5.4, "F": 15.7}}, "ground_state": {"method": "r²SCAN", "program": "our DFT code", "energy_above_hull_meV_per_atom": 0, "magnetic_order": "none"}, "notes_on_the_results": {"notes": ["The basins leave out 6% of the cell, where the density is under 0.001 electrons per bohr³."]}, "run_times": {"this_property": ["Our DFT code, r²SCAN single point with Bader charges (9 atoms, 6×6×6 k-mesh): 7 s on 4 vCPUs (AMD EPYC)."]}}